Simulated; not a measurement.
{"formula": "Rb3SrNp2O9", "space_group": "P3m1", "property": "orbital make-up of the electronic states", "method": {"name": "r²SCAN+U (U = 1 eV on Np), with Löwdin's projections of the states", "program": "dft", "known_error": "We haven't tested it with a U on an f shell, and without a U another choice of orbitals often changes a share by 10 to 60% of itself, and typically moves a centre by 0.1 eV, or by 0.3 for an early metal's d and 0.7 for a metal's p."}, "notes": ["The DFT code projects the states on free atoms' orbitals, made orthogonal by Löwdin's method, and our own script averages over energy, so counts and shares are approximate.", "A shell's centre is the mean energy of the middle 80% of its filled states, over all its element's atoms, and its marks are the means around their 10% and 90% points. Its count includes its share of the bonds, so a formally empty shell has one too.", "What a shell has below the lowest energy that is counted, as in the 2s bands of N, O and F, is left out, so its count can be short.", "Energies are from the valence-band top, and states are counted down to −12 eV, or −17 for Rb 4p. A shell may have gaps between its marks, so its centre is a mean and needn't be a level. Weight in a distant band can pull a mark far out, and the centre too.", "The U lowers the filled states of the shell that it acts on and raises the empty ones, so these figures depend on its size.", "In reality the 5f states of Np are much changed by spin–orbit coupling and by correlation, which are left out, so their figures are only a rough guide.", "The shares of the highest filled and the lowest empty state are means over any states that are degenerate with them. Those within 0.3 eV can differ, since a flatter band nearby can outweigh that state.", "The rest of the states lies in shells that aren't named, such as most elements' outer s, or in no orbital, as between the atoms. Most metals' empty p shells aren't projected on, so their neighbours' counts and shares take in part of that weight.", "The empty d shell of Sr is projected on for the shares, and not for the counts.", "The d shells of Sr and Np are wide enough to take in part of the neighbours' states, so their weight in the filled states can be too high.", "These states are calculated without spin–orbit coupling, which would split Rb 4p.", "The remaining notes are on the crystal's structure and ground state.", "The ground state's moments on neptunium are the spins alone, without the orbital moments that spin–orbit coupling brings. The real moments on neptunium, and their order, may be quite different, or they may vanish.", "With spin–orbit coupling a gap in r²SCAN+U is usually too narrow, so it needn't be nearer the real one than the gap without.", "r²SCAN+U can choose the wrong magnetic order, or give one to a crystal that really has none.", "With a U, an order of the f orbitals can distort a crystal far more than it really does."], "caution": "The crystal's structure or ground state is in some doubt; see the notes after the results.", "structure": {"cell": {"a": 6.197, "c": 7.633}, "sites": [["Rb", "1a", 0, 0, 0], ["Rb", "1b", "1/3", "2/3", 0.3372], ["Rb", "1c", "2/3", "1/3", 0.6547], ["Sr", "1a", 0, 0, 0.4954], ["Np", "1b", "1/3", "2/3", 0.8413], ["Np", "1c", "2/3", "1/3", 0.1568], ["O", "3d", 0.1846, 0.8154, 0.6929], ["O", "3d", 0.4953, 0.5047, 0.9944], ["O", "3d", 0.8169, 0.1831, 0.3043]], "relaxed_in": "r²SCAN+U (U = 1 eV on Np)", "starting_structure": "a calculated one from the Alexandria database"}, "values": {"filled_shells": {"Rb 4p": {"electrons_per_atom": 5.9, "centre_eV": -8.92, "lower_mark_eV": -9.1, "upper_mark_eV": -8.7}, "Np 6d": {"electrons_per_atom": 1.7, "centre_eV": -2.91, "lower_mark_eV": -4.7, "upper_mark_eV": -1.9}, "Np 5f": {"electrons_per_atom": 3.5, "centre_eV": -1.62, "lower_mark_eV": -2.7, "upper_mark_eV": -0.2}, "O 2p": {"electrons_per_atom": 4.7, "centre_eV": -1.74, "lower_mark_eV": -3.3, "upper_mark_eV": -0.3}}, "shares_within_0.3_eV_of_the_valence_band_top_percent": {"O 2p": 72, "Np 5f": 21, "Sr 4d": 1, "the rest": 6}, "shares_within_0.3_eV_of_the_conduction_band_bottom_percent": {"Np 5f": 100}, "shares_of_the_highest_filled_state_percent": {"O 2p": 88, "Np 5f": 6, "the rest": 5}, "shares_of_the_lowest_empty_state_percent": {"Np 5f": 100}, "other_spins_edge_below_the_valence_band_top_eV": 0.0, "other_spins_edge_above_the_conduction_band_bottom_eV": 0.06, "top_and_bottom_have_opposite_spins": false}, "ground_state": {"method": "r²SCAN+U", "program": "dft", "energy_above_hull_meV_per_atom": 60, "magnetic_order": "ferromagnetic", "kind_of_order_is_decided_in_this_method": false}, "notes_on_the_results": {"notes": ["The highest energy at which Rb 4p holds most of the states is −8.68 eV, and the next band begins 4.80 eV above that.", "The remaining notes are on the crystal's structure and ground state.", "The crystal's relaxation began in space group P-3m1 with 15 atoms in the primitive cell, and didn't keep that symmetry.", "The magnetic order is undecided, since the lowest states are too close to rank with confidence.", "The electrons with a U may settle in several states, and this is the lowest that a search found in this cell."]}, "run_times": {"this_property": ["r²SCAN+U single point with density of states, 2 runs (15 atoms, 100 k-points, 968-point k-mesh for the density of states, spin-polarised): 1.9 to 2.3 min each on 16 vCPUs (Intel Xeon).", "Of these, the runs added for the analysis of the shells (methods run: r²SCAN+U) used 36 vCPU-minutes.", "Of these, the runs added for the analysis of the band edges (methods run: r²SCAN+U) used 30 vCPU-minutes.", "A calculation may also rest on runs that weren't added for it."]}}